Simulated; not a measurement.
{"material": "amorphous Si₄₀As₂₀Se₄₀", "family": "selector and phase-change alloys", "design": {"base": "As", "second": "Se", "second_percent": 40, "third": "Si", "third_percent": 40, "fourth": null, "fourth_percent": 0}, "nominal_atomic_percent": {"As": 20.0, "Se": 40.0, "Si": 40.0}, "method": "One cell of this glass, which learned potentials quenched from the melt and DFT then relaxed. One cell's values scatter about the glass's. The melts were cooled under a load, which was chosen to bring six trial glasses near their measured densities. So fast a quench leaves more disorder than a real glass has, and the composition may really crystallise or unmix. VASP then calculated the cells in r²SCAN+rVV10 at one k-point, without spin. A cell counts as relaxed if no force is over 0.15 eV/Å. A learned potential proposes how the ions follow a strain or a field, and directions in which it slides are pinned. That can leave one cell's modulus a fifth too high. The moduli are Voigt's averages, an upper bound. Neighbours are counted within 0.4 Å of the sum of their covalent radii but not across four-membered rings, and their means are over the atoms. The mean bond length averages each kind of bond's median. The formation energy is from the elements' crystals and molecules, whose runs had their own cutoff and k-meshes, with no correction. The electrons' responses are plain r²SCAN's. The spectrum is of independent electrons on a finer mesh, with the empty bands raised by HSE06's shift. Tauc's line is fitted where α is 100,000 to 400,000 per cm. The index is at 1550 nm, from that spectrum alone. The index leaves out the defects' absorption, below the Tauc gap or under 0.25 eV in r²SCAN. A nearly gapless cell's index can be a fifth from the others'.", "check_against_measurements": {"summary": "Against measurements on chalcogenide films and glasses, this method's mean error, and its root-mean-square error in a change, were: density 3% low and 4% (32 cases, and 1 with no value); Young's modulus 14% low and 20% (32 cases); index 7% high and 11% (18 cases); dielectric constant κ 4% high and 24% (8 cases, and 2 with no value); Tauc gap 22% low and 29% (27 cases). Over amorphous materials of all sorts, they were 1% high and 2% for 50 bond lengths, and 1% high and 13% for 53 coordination numbers. Between like materials the Tauc gap did no better than predicting no change. There were too few cases to judge dielectric constant κ. No formation energy or thermal conductivity was compared.", "properties": {"density": {"bar": "met", "least_change_taken_as_resolved": "10%"}, "Young's modulus": {"bar": "missed, with an error in a change of 20%, against a bar of 13% and 44% for predicting no change", "least_change_taken_as_resolved": "22%"}, "refractive index": {"bar": "missed, with an error in a change of 11%, against a bar of 3.5% and 22% for predicting no change", "least_change_taken_as_resolved": "13%"}, "mean bond length": {"bar": "missed, with an error in a change of 2.7% among films, against a bar of 2% and 22% for predicting no change", "least_change_taken_as_resolved": "4%"}, "mean coordination number": {"bar": "missed, with an error in a change of 13% (15% among films), against a bar of 10% and 69% for predicting no change", "least_change_taken_as_resolved": "17%"}}, "failed": {"Tauc gap, between like materials": "an error in a change of 29%, against a bar of 9% and 24% for predicting no change"}}, "atoms_in_the_cell": {"As": 20, "Se": 40, "Si": 40}, "density_g_per_cm3": 3.265, "youngs_modulus_gpa": 25.081, "mean_coordination": 3.0, "mean_bond_length_angstrom": 2.342, "formation_energy_ev_per_atom": -0.188, "static_dielectric_constant": 7.387, "refractive_index": 2.497, "tauc_gap_ev": 2.008, "bulk_modulus_gpa": 14.927, "shear_modulus_gpa": 10.28, "electronic_dielectric_constant": 5.896, "hse06_gap_between_levels_at_gamma_ev": 1.638, "failures": [], "structure_from_the_learned_potential": {"cubic_cell_side_angstrom": 14.175, "positions_angstrom": {"As": [[2.896, 0.615, 2.166], [10.492, 7.858, 3.936], [5.701, 3.806, 3.428], [2.152, 10.967, 8.097], [3.43, 12.176, 5.138], [8.076, 2.365, 6.474], [0.439, 1.721, 8.379], [6.835, 6.668, 10.701], [2.288, 7.891, 10.919], [0.589, 5.805, 12.767], [2.408, 3.007, 11.067], [12.949, 7.948, 11.086], [3.17, 4.914, 9.701], [14.111, 7.779, 1.246], [7.602, 4.145, 12.241], [8.466, 5.768, 9.049], [3.164, 13.008, 9.164], [9.118, 2.418, 13.164], [12.764, 2.686, 12.284], [10.296, 10.957, 5.928]], "Se": [[4.238, 1.771, 7.428], [6.34, 0.253, 3.258], [5.322, 1.814, 14.083], [13.902, 12.909, 6.073], [13.381, 6.083, 4.765], [10.219, 8.85, 0.236], [12.373, 11.276, 9.036], [1.984, 10.8, 2.697], [5.098, 12.131, 1.363], [5.603, 4.991, 7.327], [12.583, 2.172, 5.148], [1.961, 4.21, 6.02], [13.515, 9.831, 4.583], [0.941, 7.946, 7.517], [11.378, 7.933, 7.712], [2.311, 7.597, 4.326], [12.64, 4.401, 1.809], [10.405, 4.467, 9.87], [1.486, 3.008, 0.537], [11.101, 0.411, 8.064], [8.314, 12.039, 8.897], [9.285, 3.985, 5.082], [11.591, 13.43, 2.959], [6.457, 2.965, 10.466], [12.736, 11.311, 14.053], [4.973, 10.144, 10.977], [7.399, 6.886, 1.56], [1.598, 1.369, 4.003], [8.418, 11.613, 2.378], [9.736, 9.386, 10.962], [4.815, 8.544, 7.853], [13.891, 0.418, 10.251], [13.919, 4.966, 9.088], [10.742, 5.97, 13.025], [7.815, 7.582, 6.206], [4.293, 5.532, 13.481], [1.823, 12.708, 12.823], [5.41, 9.211, 3.629], [3.655, 8.75, 0.382], [6.578, 11.927, 5.711]], "Si": [[9.671, 7.243, 1.815], [1.809, 13.798, 5.489], [10.721, 3.909, 12.083], [8.331, 9.73, 9.19], [1.543, 9.519, 0.831], [13.04, 0.717, 6.86], [0.225, 4.069, 11.139], [8.603, 12.415, 6.64], [9.143, 7.852, 8.046], [4.1, 10.234, 2.049], [1.263, 12.954, 10.583], [11.617, 9.203, 9.641], [0.376, 11.034, 9.685], [4.975, 1.859, 2.175], [0.136, 7.892, 3.662], [7.113, 4.586, 1.615], [9.399, 2.427, 3.3], [5.936, 3.996, 13.888], [0.544, 9.464, 11.349], [11.699, 9.76, 3.2], [0.653, 10.776, 13.268], [2.413, 4.306, 13.066], [2.338, 0.452, 7.615], [6.225, 8.768, 9.634], [1.174, 6.347, 5.871], [4.239, 13.211, 3.262], [5.537, 4.922, 9.654], [7.286, 2.203, 4.242], [9.159, 3.498, 1.195], [0.437, 7.082, 9.604], [3.594, 3.945, 7.604], [10.654, 5.26, 1.0], [8.885, 9.206, 5.009], [13.724, 4.059, 14.001], [3.405, 9.409, 9.424], [12.307, 9.373, 1.035], [7.25, 10.526, 4.016], [10.841, 0.901, 4.36], [10.371, 11.611, 3.628], [9.579, 0.415, 6.328]]}}, "structure_relaxed_by_dft": {"cubic_cell_side_angstrom": 14.326, "positions_angstrom": {"As": [[2.938, 0.722, 2.325], [10.57, 7.895, 3.987], [5.837, 3.771, 3.497], [2.198, 11.164, 8.235], [3.508, 12.251, 5.14], [8.257, 2.295, 6.472], [0.424, 1.77, 8.35], [6.931, 6.759, 10.768], [2.274, 8.029, 11.008], [0.636, 5.889, 12.938], [2.43, 3.087, 11.214], [13.08, 8.067, 11.186], [3.198, 5.042, 9.904], [14.297, 7.873, 1.244], [7.663, 4.242, 12.428], [8.531, 5.829, 9.128], [3.135, 13.2, 9.384], [9.206, 2.48, 13.309], [12.925, 2.8, 12.464], [10.364, 10.964, 5.917]], "Se": [[4.239, 1.868, 7.729], [6.493, 0.223, 3.259], [5.376, 1.854, 14.283], [14.205, 13.05, 6.02], [13.633, 6.17, 4.765], [10.298, 8.856, 0.274], [12.497, 11.335, 9.04], [1.95, 10.97, 2.646], [5.111, 12.344, 1.397], [5.66, 5.013, 7.496], [12.754, 2.053, 5.012], [2.024, 4.404, 6.173], [13.629, 9.942, 4.564], [0.897, 8.097, 7.642], [11.47, 7.955, 7.818], [2.331, 7.855, 4.462], [12.762, 4.542, 1.81], [10.398, 4.397, 10.014], [1.46, 3.061, 0.555], [11.318, 0.321, 7.977], [8.526, 12.131, 8.905], [9.45, 3.967, 5.082], [11.688, 13.424, 2.982], [6.436, 3.044, 10.717], [12.764, 11.284, 14.138], [5.04, 10.216, 11.024], [7.48, 6.887, 1.745], [2.087, 1.554, 4.393], [8.48, 11.617, 2.412], [9.819, 9.476, 10.996], [4.835, 8.602, 7.937], [14.015, 0.579, 10.315], [14.09, 5.045, 9.229], [10.802, 6.024, 13.175], [7.907, 7.597, 6.278], [4.315, 5.546, 13.747], [1.561, 12.901, 12.941], [5.428, 9.35, 3.565], [3.661, 8.965, 0.33], [6.658, 12.049, 5.774]], "Si": [[9.76, 7.267, 1.87], [2.013, 13.955, 5.654], [10.837, 3.962, 12.228], [8.42, 9.83, 9.218], [1.519, 9.661, 0.798], [13.264, 0.663, 6.78], [0.237, 4.175, 11.297], [8.734, 12.49, 6.637], [9.223, 7.929, 8.125], [4.089, 10.433, 2.023], [1.117, 13.145, 10.658], [11.739, 9.272, 9.704], [0.334, 11.181, 9.74], [5.082, 1.838, 2.243], [0.179, 8.023, 3.665], [7.212, 4.577, 1.691], [9.523, 2.414, 3.292], [6.006, 4.035, 14.107], [0.521, 9.6, 11.41], [11.812, 9.773, 3.216], [0.569, 10.87, 13.365], [2.428, 4.354, 13.24], [2.383, 0.483, 7.798], [6.303, 8.867, 9.676], [1.207, 6.537, 5.966], [4.269, 13.39, 3.329], [5.581, 4.992, 9.818], [7.424, 2.145, 4.242], [9.267, 3.52, 1.2], [0.419, 7.186, 9.717], [3.605, 4.06, 7.804], [10.743, 5.307, 1.007], [8.912, 9.235, 5.031], [13.882, 4.165, 14.178], [3.424, 9.519, 9.498], [12.411, 9.38, 1.045], [7.273, 10.604, 4.08], [10.952, 0.818, 4.303], [10.454, 11.61, 3.616], [9.747, 0.339, 6.289]]}}, "run_times": ["melt and quench on a learned NEP in LAMMPS, and an anneal on PET-MAD-S 1.6, 6 runs (100 atoms): 1,420 to 1,557 s each on 4 vCPUs (AMD EPYC).", "r²SCAN+rVV10 relaxation in VASP, 6 runs (100 atoms): 250 to 1,049 s each on 16 vCPUs (AMD EPYC, Intel Xeon).", "r²SCAN response to a field in VASP, 4 runs (100 atoms): 1,556 to 4,089 s each on 16 vCPUs (AMD EPYC, Intel Xeon).", "r²SCAN+rVV10 force constants in VASP, 4 runs (100 atoms): 486 to 772 s each on 16 vCPUs (AMD EPYC).", "r²SCAN+rVV10 elastic constants in VASP, 6 runs (100 atoms): 947 to 1,293 s each on 16 vCPUs (AMD EPYC).", "HSE06 levels in VASP, 4 runs (100 atoms): 107 to 353 s each on 16 vCPUs (AMD EPYC, Intel Xeon).", "r²SCAN optical spectrum in VASP, 4 runs (100 atoms): 385 to 647 s each on 16 vCPUs (AMD EPYC)."]}